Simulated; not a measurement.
{"formula": "Li2Ge2O5", "space_group": "Ccc2", "property": "orbital make-up of the electronic states", "method": {"name": "r²SCAN, with Löwdin's projections of the states", "program": "our DFT code", "known_error": "In our tests on 61 crystals, our DFT code and VASP agreed within 0.05 eV on a centre and 1 point on a share nine times in ten, but another choice of orbitals often changes a share by 10 to 60% of itself, and typically moves a centre by 0.1 eV, or by 0.3 for an early metal's d and 0.7 for a metal's p."}, "notes": ["Our DFT code projects the states on free atoms' orbitals, made orthogonal by Löwdin's method, and our own script averages over energy, so counts and shares are approximate.", "A shell's centre is the mean energy of the middle 80% of its filled states, over all its element's atoms, and its marks are the means around their 10% and 90% points. Its count includes its share of the bonds, so a formally empty shell has one too.", "What a shell has below the lowest energy that is counted, as in the 2s bands of N, O and F, is left out, so its count can be short.", "Energies are from the valence-band top, and states are counted down to −12 eV, or −17 for Ge 4s. A shell may have gaps between its marks, so its centre is a mean and needn't be a level. Weight in a distant band can pull a mark far out, and the centre too.", "The shares of the highest filled and the lowest empty state are means over any states that are degenerate with them. Those within 0.3 eV can differ, since a flatter band nearby can outweigh that state.", "The remaining notes are on the crystal's structure and ground state.", "The gap in r²SCAN is typically 20 to 30% too narrow, by our tests."], "caution": "Some of these results are doubtful; see the notes after them.", "values": {"filled_shells": {"Ge 4s": {"electrons_per_atom": 0.6, "centre_eV": -7.3, "lower_mark_eV": -11.5, "upper_mark_eV": -4.0}, "Ge 4p": {"electrons_per_atom": 1.0, "centre_eV": -3.87, "lower_mark_eV": -6.4, "upper_mark_eV": -1.7}, "O 2p": {"electrons_per_atom": 5.1, "centre_eV": -2.02, "lower_mark_eV": -5.6, "upper_mark_eV": -0.3}}, "shares_within_0.3_eV_of_the_valence_band_top_percent": {"O 2p": 97, "Ge 4p": 1, "the rest": 2}, "shares_within_0.3_eV_of_the_conduction_band_bottom_percent": {"Ge 4s": 27, "O 2p": 15, "Ge 4p": 3, "the rest": 55}, "shares_of_the_highest_filled_state_percent": {"O 2p": 98, "Ge 4p": 1, "the rest": 1}, "shares_of_the_lowest_empty_state_percent": {"Ge 4s": 26, "O 2p": 13, "Ge 4p": 3, "the rest": 59}}, "structure": {"cell": {"a": 5.945, "b": 15.299, "c": 4.959}, "sites": [["Li", "8d", 0.1499, 0.0553, 0], ["Ge", "8d", 0.1602, 0.3541, 0.4949], ["O", "4c", 0.25, 0.25, 0.4032], ["O", "8d", 0.113, 0.3653, 0.8471], ["O", "8d", 0.1609, 0.0666, 0.3868]], "relaxed_in": "r²SCAN", "starting_structure": "a calculated one from the Materials Project"}, "ground_state": {"method": "r²SCAN", "program": "our DFT code", "energy_above_hull_meV_per_atom": 26, "magnetic_order": "none"}, "notes_on_the_results": {"notes": ["The rest of the states lies in shells that aren't named, such as most elements' outer s, or in no orbital, as between the atoms. At the conduction-band bottom it is so large that the named shells are a poor description. Most metals' empty p shells aren't projected on, so their neighbours' counts and shares take in part of that weight."]}, "run_times": {"this_property": ["Our DFT code, r²SCAN single point with density of states (18 atoms, 5×5×5 k-mesh, 1,100-point k-mesh for the density of states): 60 s on 16 vCPUs (Intel Xeon)."]}}